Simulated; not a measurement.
{"formula": "Ag5OF5", "space_group": "C2/m", "property": "magnetic ground state among collinear orders", "method": {"name": "r²SCAN", "program": "dft", "known_error": "On oxides and halides that come out as metals without a U in our tests, it told rightly whether a magnet has a net moment or is an antiferromagnet in 25 of 44, and gave moments to 32 of 38 that have no magnetic order. Its competing phases and elements may have used one too. Put on one zero, their energies agreed within 0.13 meV per atom in nine of ten, but about one magnetic run in fifty ended in another state."}, "notes": ["The moments are spins alone, and a site's is that within a sphere whose radius is about 0.4 of its atom's shortest bond.", "A label such as Ag1 counts that element's sites, in the structure's order.", "Without a U, r²SCAN can turn an insulating oxide or halide with moments into a metal.", "r²SCAN can give a metal moments that are too large, or that the real one lacks, and can choose the wrong order."], "caution": "Some of these results are doubtful; see the notes after them.", "structure": {"cell": {"a": 10.681, "b": 4.904, "c": 6.642, "beta": 108.25}, "sites": [["Ag", "2a", 0, 0, 0], ["Ag", "4i", 0.3426, 0, 0.6828], ["Ag", "4i", 0.3533, 0, 0.1691], ["O", "2b", 0, 0.5, 0], ["F", "2d", 0, 0.5, 0.5], ["F", "4i", 0.1771, 0, 0.8549], ["F", "4i", 0.2018, 0, 0.3431]], "relaxed_in": "r²SCAN", "starting_structure": "a calculated one from the Alexandria database"}, "values": {"magnetic_order": "antiferromagnetic", "kind_of_order_is_decided_in_this_method": false, "net_moment_μB_per_formula_unit": 0.0, "site_moments_μB": {"Ag1": [0.09, -0.09], "Ag2": [0.19, -0.19], "Ag3": [0.23, -0.23], "O": [0.48, -0.48], "F2": [0.05, -0.05]}, "list_of_orders": [{"order": "parallel spins", "energy_meV_per_magnetic_atom": 0}, {"order": "the ground state's order (spins opposed in none of the Ag2–O pairs at 2.27 Å, all of the Ag2–Ag3 pairs at 3.43 Å, none at 3.53 Å, all of the Ag3–Ag3 pairs at 4.55 Å, all of the Ag2–Ag2 pairs at 4.75 Å and none at 4.84 Å)", "energy_meV_per_magnetic_atom": 1.2}, {"order": "spins opposed in none of the Ag2–O pairs at 2.27 Å, all of the Ag2–Ag3 pairs at 3.43 Å, all at 3.53 Å, all of the Ag3–Ag3 pairs at 4.55 Å, all of the Ag2–Ag2 pairs at 4.75 Å and none at 4.84 Å", "energy_meV_per_magnetic_atom": 6.0}]}, "ground_state": {"method": "r²SCAN", "program": "dft", "energy_above_hull_meV_per_atom": 63}, "notes_on_the_results": {"notes": ["By their coarse meshes of k-points, the list's energies can be several meV off.", "The magnetic order is undecided, since the lowest states are too close to rank with confidence. One of them has a net moment of 2.0 μB per formula unit, and the values are for another. Spins are parallel out to 5.88 Å, and opposed in all of the O–O pairs at 6.64 Å and in all at 7.51 Å. The spins form alternating (001) layers, 6.3 Å apart. The pairs that O or F bridges at over 140° are Ag–O–Ag at 4.39 Å (180°) and 4.49 Å (180°), all parallel; Ag–F–Ag at 4.53 Å (180°) and 4.72 Å (180°), all opposed; and Ag–F–Ag at 4.90 Å (159 to 165°), all parallel.", "This is the lowest state found from 46 collinear starts. The list's distances and energies, per O, are from rougher runs with fewer k-points, on the structure relaxed from parallel spins. With the two compared states relaxed and with the full k-points, this state lies 3.8 meV per O below parallel spins. The list leaves out further states, from +17.7 up."]}}